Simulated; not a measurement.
{"formula": "TaNb2Mo", "space_group": "P4/mmm", "property": "optical response and colour of a metal", "method": {"name": "r²SCAN", "program": "dft", "known_error": "In our tests on 21 metals, its reflectance near 633 nm missed the measured one by 4 percentage points in the median, but by 19 to 28 in copper, TiN and AuAl₂, and in an earlier test by 38 in VN."}, "notes": ["The spectrum is that of independent particles, without local fields or spin–orbit coupling. The free electrons' damping isn't calculated, but taken as 0.1 eV. The transitions between bands are smeared by 0.1 eV, and their lifetimes, which would smooth peaks and dips, are left out.", "A reflectance is a flat surface's at normal incidence, and the colour is that of its mirror reflection in daylight. They and ε are means over polarisations. The film is free-standing and has that mean ε, and the sunlight is AM1.5G. The sphere is far smaller than the wavelength, and a value for a range is a mean over photon energy.", "The lowest plasmon is taken as the first energy at which ε₁ rises through zero with an ε₂ under 2, or under 5 if that zero is sharp. The strongest peak of energy loss can lie far higher. Over 8 eV ε₁ often grazes zero, so the plasmon can be many eV wide, and another zero could have counted. Its energy hasn't been tested against measurement."], "caution": "The crystal's structure or ground state is in some doubt; see the notes after the results.", "values": {"unscreened_plasma_energy_of_free_electrons_eV": 7.86, "least_unscreened_plasma_energy_over_polarisations_eV": 7.8, "polarisation_of_plasmon_and_onset": "none, as they are those of the mean ε", "lowest_plasmon_eV": 11.69, "interband_onset_eV": null, "reflectance_percent": {"450 nm": 56, "550 nm": 56, "633 nm": 58, "650 nm": 58}, "permittivity_at_633_nm": {"ε1": -2.1, "ε2": 23}, "interband_ε2": {"0.5 eV": 41, "0.75 eV": 27, "1 eV": 28, "1.25 eV": 19, "1.5 eV": 19, "2 eV": 22, "3 eV": 20, "5 eV": 22}, "plasmonic_quality_−ε1/ε2_at_633_nm": 0.09, "colour_CIELAB": {"L*": 80, "a*": 1, "b*": 0, "C*": 1}, "sunlight_absorbed_by_an_opaque_piece_percent": 33, "daylight_through_a_10_nm_film_percent": 19, "width_of_hyperbolic_range_eV": 0.0, "absorption_of_a_small_sphere_in_water_um2_per_um3": {"400 to 700 nm": 12, "700 to 1350 nm": 4.6}, "mean_interband_ε2_from_800_to_2500_nm": 25}, "structure": {"cell": {"a": 3.243, "c": 6.59}, "sites": [["Ta", "1a", 0, 0, 0], ["Nb", "2h", 0.5, 0.5, 0.2598], ["Mo", "1b", 0, 0, 0.5]], "relaxed_in": "r²SCAN", "starting_structure": "a calculated one from the Alexandria database"}, "ground_state": {"method": "r²SCAN", "program": "dft", "energy_above_hull_meV_per_atom": 31, "magnetic_order": "none"}, "notes_on_the_results": {"notes": ["The free electrons' plasma energy is 7.86 eV (7.9 across c and 7.8 along c). The mean ε₁ first rises through zero at 3.60 eV, but with an ε₂ of 16 that is too damped to count as a plasmon. The lowest zero that is sharp, or has little loss, is the plasmon at 11.69 eV.", "Up to 8 eV, the mean ε₂ of the transitions between bands has a local peak of 22 at 5.0 eV. It is already over 1 at 0.3 eV, the lowest energy that is looked at, so no onset is given. A clear window, in which it stays under 1 just above the plasmon, is looked for only where the plasmon lies under 5 eV.", "At 633 nm, by axis, ε is −3.4 + 23i across c and 0.49 + 24i along c. Depending on the polarisation, it reflects 59% across c and 56% along c, a contrast of 2 points by the unrounded values.", "Between 0.5 and 5 eV, a small sphere of it in water absorbs with its most prominent peak at 4.48 eV, where its cross-section for each volume is 29 μm² per μm³ and ε is −2.0 + 15i for the polarisation that absorbs most. The sphere's plasmon needs ε₁ near −3.5 and a small ε₂.", "From 1.88 eV to 2.67 eV, ε₁ is negative for one polarisation and positive for another, and that is the widest of several such stretches. But to count as hyperbolic it has to be larger in size than ε₂ in both, and no such range is 0.05 eV wide. Within that stretch it comes nearest at 2.56 eV, where ε is −1.2 + 22i across c and 0.94 + 24i along c.", "The remaining notes are on the crystal's structure and ground state.", "Another structure of this formula, one from Alexandria in space group I4/mmm, lies 8 meV per atom below the crystal."]}, "run_times": {"this_property": ["r²SCAN single point with independent-particle optics (4 atoms, 968 k-points, 484-point k-mesh for the optics, 70 bands, k·p interpolation between the k-points): 20 s on 4 vCPUs (AMD EPYC)."]}}